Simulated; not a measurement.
{"formula": "C14H21NO2S", "space_group": "P1", "property": "Bader charges", "method": {"name": "r²SCAN+rVV10, with Bader's analysis of the density", "program": "our DFT code", "known_error": "In our tests on over 100 crystals, our DFT code's and VASP's mean charges of an element differed by 0.01 e in the median, and by about 0.3 e at most, in perchlorates, where our DFT code's match a calculation with all the electrons."}, "notes": ["Sites are numbered by element in the order of the structure's list, and are given only where an element's atoms differ by 0.05 e or more.", "A Bader charge is not an oxidation state: in a salt it's usually smaller, and in an alloy it also counts how the atoms share the space.", "Our own script averages the atoms' charges, and gives any maximum of the density on a bond between two like atoms of a non-metal or metalloid to those atoms.", "The remaining notes are on the crystal's structure and ground state.", "In a crystal of molecules, the gap in r²SCAN+rVV10 was typically 35 to 45% narrower than by G₀W₀ in our tests."], "caution": "The crystal's structure or ground state is in some doubt; see the notes after the results.", "values": {"mean_charges_e": {"C": 0.0, "H": 0.05, "O": -1.39, "N": -1.43, "S": 3.2}, "charges_of_unlike_sites_e": {"C1": 0.01, "C2": 0.08, "C3": 0.01, "C4": 0.01, "C5": -0.04, "C6": 0.37, "C7": -0.02, "C8": 0.01, "C9": -0.03, "C10": -0.02, "C11": -0.01, "C12": -0.01, "C13": -0.03, "C14": -0.22, "C15": -0.02, "C16": -0.02, "C17": -0.21, "C18": -0.03, "C19": -0.01, "C20": -0.02, "C21": -0.01, "C22": -0.03, "C23": -0.04, "C24": -0.02, "C25": 0.08, "C26": -0.02, "C27": 0.37, "C28": 0.01, "H1": 0.02, "H2": 0.0, "H3": 0.02, "H4": 0.03, "H5": 0.06, "H6": 0.03, "H7": 0.02, "H8": 0.07, "H9": -0.01, "H10": 0.04, "H11": 0.01, "H12": 0.0, "H13": 0.0, "H14": 0.02, "H15": 0.1, "H16": 0.0, "H17": 0.49, "H18": 0.05, "H19": 0.01, "H20": 0.02, "H21": 0.01, "H22": 0.03, "H23": 0.05, "H24": 0.0, "H25": 0.49, "H26": 0.1, "H27": 0.0, "H28": 0.04, "H29": 0.0, "H30": -0.01, "H31": 0.01, "H32": 0.07, "H33": -0.01, "H34": 0.0, "H35": 0.07, "H36": 0.04, "H37": 0.04, "H38": 0.01, "H39": -0.01, "H40": 0.0, "H41": -0.01, "H42": -0.01}, "mean_basin_volumes_Å3": {"C": 9.6, "H": 6.7, "O": 18.3, "N": 13.5, "S": 5.5}}, "structure": {"cell": {"a": 6.982, "b": 10.086, "c": 10.76, "alpha": 110.33, "beta": 102.71, "gamma": 96.06}, "sites": [["C", "1a", 0, 0, 0], ["C", "1a", 0.0022, 0.0066, 0.1448], ["C", "1a", 0.0579, 0.3723, 0.8386], ["C", "1a", 0.143, 0.473, 0.992], ["C", "1a", 0.1127, 0.8948, 0.1785], ["C", "1a", 0.123, 0.1612, 0.2337], ["C", "1a", 0.2025, 0.698, 0.7728], ["C", "1a", 0.208, 0.0804, 0.0128], ["C", "1a", 0.2274, 0.8841, 0.6663], ["C", "1a", 0.278, 0.5539, 0.399], ["C", "1a", 0.2887, 0.185, 0.1651], ["C", "1a", 0.3187, 0.7945, 0.7245], ["C", "1a", 0.3351, 0.9741, 0.6224], ["C", "1a", 0.3676, 0.465, 0.4578], ["C", "1a", 0.3928, 0.6419, 0.357], ["C", "1a", 0.5223, 0.797, 0.7379], ["C", "1a", 0.5383, 0.9734, 0.6357], ["C", "1a", 0.5712, 0.4639, 0.4755], ["C", "1a", 0.5967, 0.6423, 0.3729], ["C", "1a", 0.6122, 0.3222, 0.9785], ["C", "1a", 0.632, 0.8853, 0.6934], ["C", "1a", 0.6838, 0.5531, 0.4336], ["C", "1a", 0.7147, 0.5252, 0.9076], ["C", "1a", 0.7183, 0.7347, 0.324], ["C", "1a", 0.7794, 0.3992, 0.9433], ["C", "1a", 0.7934, -0.0116, 0.165], ["C", "1a", 0.85, 0.2948, 0.8272], ["C", "1a", 0.9755, 0.4529, 0.0599], ["H", "1a", 0.0408, 0.432, 0.771], ["H", "1a", 0.0325, 0.7862, 0.1078], ["H", "1a", 0.0201, 0.2352, 0.2285], ["H", "1a", 0.045, 0.6647, 0.7136], ["H", "1a", 0.0692, 0.8843, 0.6543], ["H", "1a", 0.1508, 0.2954, 0.8015], ["H", "1a", 0.1205, 0.9028, 0.2835], ["H", "1a", 0.1198, 0.5534, 0.3864], ["H", "1a", 0.181, 0.5851, 1.0027], ["H", "1a", 0.2643, 0.6013, 0.7637], ["H", "1a", 0.1986, 0.1365, 0.9418], ["H", "1a", 0.2801, 0.4477, 0.0417], ["H", "1a", 0.266, 0.9078, 0.1693], ["H", "1a", 0.209, 0.7535, 0.8815], ["H", "1a", 0.2606, 0.0432, 0.5784], ["H", "1a", 0.3084, 1.0055, 0.986], ["H", "1a", 0.3219, 0.1422, 0.4012], ["H", "1a", 0.3239, 0.7124, 0.3121], ["H", "1a", 0.3249, 0.2974, 0.1769], ["H", "1a", 0.4262, 0.1605, 0.2163], ["H", "1a", 0.4742, 0.2835, 0.894], ["H", "1a", 0.5785, 0.4899, 0.8223], ["H", "1a", 0.5951, 0.7268, 0.7813], ["H", "1a", 0.5794, 0.3947, 0.0703], ["H", "1a", 0.5805, 0.2887, 0.6819], ["H", "1a", 0.6419, 0.3935, 0.5196], ["H", "1a", 0.6547, 0.2292, 0.9997], ["H", "1a", 0.6493, 0.8247, 0.3167], ["H", "1a", 0.683, 0.6038, 0.9965], ["H", "1a", 0.7079, 0.8788, 0.103], ["H", "1a", 0.731, 0.6716, 0.2214], ["H", "1a", 0.7891, 0.8852, 0.7014], ["H", "1a", 0.7101, 0.0632, 0.1341], ["H", "1a", 0.8318, 0.5808, 0.88], ["H", "1a", 0.842, 0.5517, 0.4478], ["H", "1a", 0.8015, 0.0108, 0.2731], ["H", "1a", 0.87, 0.7786, 0.3925], ["H", "1a", 0.8645, 0.1983, 0.851], ["H", "1a", 0.8838, 0.0553, 0.9673], ["H", "1a", 0.9715, 0.5509, 0.1442], ["H", "1a", 0.9969, 0.3702, 0.1031], ["H", "1a", 0.9612, 0.8891, 0.9242], ["O", "1a", 0.023, 0.3783, 0.4861], ["O", "1a", 0.3273, 0.3332, 0.6239], ["O", "1a", 0.5575, 0.0806, 0.4506], ["O", "1a", 0.8739, 0.0493, 0.5888], ["N", "1a", 0.1962, 0.183, 0.379], ["N", "1a", 0.7107, 0.2507, 0.6897], ["S", "1a", 0.2174, 0.3412, 0.4966], ["S", "1a", 0.6798, 0.0867, 0.5807]], "relaxed_in": "r²SCAN+rVV10", "starting_structure": "a measured one from the Crystallography Open Database"}, "ground_state": {"method": "r²SCAN+rVV10", "program": "our DFT code", "energy_above_hull_meV_per_atom": 135, "magnetic_order": "none"}, "notes_on_the_results": {"notes": ["The basins leave out 3% of the cell, where the density is under 0.001 electrons per bohr³.", "The remaining notes are on the crystal's structure and ground state.", "The crystal's relaxation moved far from the starting structure.", "Its volume ends 9% smaller than in the measured structure from which it began. The calculation leaves out thermal and zero-point expansion."]}, "run_times": {"this_property": ["Our DFT code, r²SCAN+rVV10 single point with Bader charges (78 atoms, 80 k-points): 80 s on 16 vCPUs (Intel Xeon)."]}}